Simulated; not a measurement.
{"film": "hydrogenated amorphous carbon (a-C:H) with 36% H", "gas": "NH₃", "method": "Plane-wave PAW DFT in VASP 6.6.1, at Γ, in fixed periodic cells with one neutral molecule or atom of the gas. The learned potential PET-MAD-S 1.6, with D3, proposed the sites and paths, and chose the optimiser's steps. Any structure here was then relaxed on r²SCAN+rVV10's own forces, with a cutoff of 400 eV and VASP's standard PAW datasets for most non-metals. Those settings also gave the vibrations, and leave multiple bonds such as N₂'s about 1% too long. Energies are single points at those structures, with more accurate datasets and a cutoff of 600 eV, in r²SCAN+rVV10, rev-vdW-DF2, PBE0-D3(BJ) and r²SCAN. The last lacks long-range dispersion, and any of them may prefer another site or path than the first's. Spin is assumed to be absent. Energies have no zero-point or thermal term, unless they say so.", "cells": "The film is modelled by 5 periodic cells, with no surface, which were chosen from 12 for a low energy and a wide gap. Each was built from chosen groups, with no dangling bond, by Wooten, Winer and Weaire's bond switching on our own rough springs, at a chosen 1.75 g/cm³, so its chemistry is assumed, and a deposited film has more defects. The learned potential PET-MAD-S 1.6 then relaxed each, with or without a brief anneal, and kept whichever of 20 or more local disturbances lowered it, and r²SCAN+rVV10 relaxed it to zero stress. This case tried 5 of them, with their atoms relaxed again in VASP.", "check_against_measurements": "This case has no verdict of its own. r²SCAN+rVV10's medians, with zero-point energy, were compared with measurements by marks that were set beforehand. For He, Ne, H₂, O₂, Ar and N₂ in plain, melt-quenched amorphous SiO₂ they're 0.07 eV from silica glass's heats of solution on average, and five bind too strongly. That passes the mark of 0.1 eV, but is 64% of their mean size, so it shows little more than that they're small. SiO₂ of ordinary density that was built by bond switching does the same.", "known_errors": "These are in r²SCAN+rVV10, with percentages of the values' mean size. A case's cells scatter by 0.12 eV (33%) on average, as a standard deviation, so a median of five is itself rough. In cells of 22 films, nearly all of light elements, eight k-points, relaxing at the final settings, or single points in a second code (our DFT code) each moved the value by at most 0.006 eV (under 2%) on average, as did eight copies of the cell with one molecule, in the learned potential. A harder search from another seed found a site more than 0.05 eV lower in 1 of 30 cells, by 0.38 eV (57% of that one).", "film_alone": {"atoms_in_a_cell": {"C": 96, "H": 54}, "density_g_per_cm3": 1.79, "median_gap_at_Γ_eV": {"r²SCAN+rVV10": 2.04, "rev-vdW-DF2": 1.89, "PBE0-D3(BJ)": 3.52, "r²SCAN": 2.05}}, "definitions": "A cell's energy of solution is that of moving one molecule or atom from the vacuum to the lowest site found in that cell, and is negative where it binds. The gas has to stay whole, with no new covalent bond, though it may bind to a metal's ion, and H₂O, NH₃, HF and H₂ to any cation. The potential relaxed it from dozens of starts in each cell, and r²SCAN+rVV10 from the lowest few of those. A real film also has rare sites that cells so small lack, which could hold the first of a gas more tightly. The gas's vibrations are harmonic, with the film held. One whose force constant is negative or under 0.05 eV/Å² is listed as soft, and is raised to that wherever it's used. The film's strain energy is that of its atoms as they stand, with the gas taken away, minus the relaxed film's. Two of the film's atoms count as bonded up to 0.33 Å beyond their covalent radii's sum, but not a metal to a metal, Si or Ge, nor two cations that only share an edge. A bond is listed as broken or made only if their distance also changes by more than 0.5 Å.", "cells_with_a_value": 5, "doubts": ["Some of these results are doubtful; see the notes after them."], "free_gas_in_r²SCAN+rVV10": {"bonds_Å": [1.017, 1.017, 1.018], "wavenumbers_per_cm": [1030, 1650, 1650, 3460, 3580, 3580]}, "median_energy_of_solution_eV": {"r²SCAN+rVV10": -0.48, "rev-vdW-DF2": -0.44, "PBE0-D3(BJ)": -0.41, "r²SCAN": -0.22}, "methods_with_dispersion_agree": {"on_the_sign": true, "spread_eV": 0.07, "as_a_percent_of_r²SCAN+rVV10's": 15}, "r²SCAN+rVV10's_median_with_the_gas's_zero-point_energy_eV": -0.44, "by_cell": {"cell 1": {"energy_above_the_free_gas_eV": {"r²SCAN+rVV10": -0.39, "rev-vdW-DF2": -0.27, "PBE0-D3(BJ)": -0.33, "r²SCAN": -0.11}, "r²SCAN+rVV10": {"zero-point_energy_above_the_free_gas's_eV": 0.08, "gas's_wavenumbers_per_cm": [90, 150, 190, 230, 330, 400, 1080, 1630, 1640, 3410, 3520, 3560], "gas's_bonds_Å": [1.018, 1.021, 1.022], "nearest_contacts_Å": "H···H 2.04, H···H 2.05, H···H 2.29, N···H 2.34, H···H 2.35, H···H 2.40", "gas's_Bader_charge": -0.01, "from_its_centre_to_the_untouched_film's_nearest_atom_Å": 2.31, "film's_largest_move_Å": "H 0.11", "film's_strain_energy_eV": 0.02, "film's_bonds_changed": "none", "gas's_atoms_from_its_centre_Å": "N -0.01 0.05 -0.05; H -0.73 0.02 0.68; H 0.01 -0.88 -0.47; H 0.88 0.17 0.44", "film's_atoms_within_4_Å_of_that_centre": "H -1.64 1.19 -1.27; H 0.43 -0.45 -2.43; H 1.85 -1.43 1.26; H -0.19 1.28 -2.51; H -2.15 -1.33 -1.28; H 1.95 0.29 -2.06; H -0.25 -2.74 0.84; H -1.87 2.20 0.63; H -1.13 -0.94 -2.61; H -0.86 -1.65 2.39; H 0.11 2.21 2.19; C 1.47 -0.43 -2.74; C 0.40 0.29 3.13; C -2.71 1.02 -1.42; C -0.23 1.45 2.89; C 2.36 -0.99 2.12; H 2.05 2.29 1.31; C -2.16 -1.18 -2.36; C 1.75 -0.17 2.97; H 2.65 -2.41 -0.17; C -2.86 0.97 1.96; C -2.93 1.98 0.85; C -3.06 -0.35 1.97; C -0.08 -3.73 0.40; C 2.09 -1.77 -2.63; H 3.17 2.10 -0.05; C -3.51 1.45 -0.44; C 0.13 -3.30 -1.99; C -0.31 1.79 -3.47; C -0.66 -3.75 -1.00; C -1.26 -1.58 3.42; C 1.62 -3.09 -1.92"}}, "cell 2": {"energy_above_the_free_gas_eV": {"r²SCAN+rVV10": -0.52, "rev-vdW-DF2": -0.45, "PBE0-D3(BJ)": -0.46, "r²SCAN": -0.25}, "r²SCAN+rVV10": {"zero-point_energy_above_the_free_gas's_eV": 0.05, "gas's_wavenumbers_per_cm": [60, 90, 140, 170, 200, 280, 1080, 1630, 1640, 3410, 3510, 3530], "gas's_bonds_Å": [1.021, 1.022, 1.023], "nearest_contacts_Å": "H···H 2.25, H···H 2.27, H···H 2.28, H···H 2.30, H···H 2.43, H···H 2.52", "gas's_Bader_charge": 0.0, "from_its_centre_to_the_untouched_film's_nearest_atom_Å": 2.57, "film's_largest_move_Å": "H 0.04", "film's_strain_energy_eV": 0.01, "film's_bonds_changed": "none", "gas's_atoms_from_its_centre_Å": "N -0.01 0.07 -0.01; H -0.68 -0.47 -0.55; H 0.91 -0.29 -0.27; H -0.16 -0.21 0.96", "film's_atoms_within_4_Å_of_that_centre": "H 0.40 -2.42 0.81; H 0.21 2.19 -1.45; H 2.01 -1.62 1.21; H -2.82 0.59 -0.13; H 2.69 1.16 -0.25; H 1.65 -0.74 -2.35; H -1.08 2.78 0.54; H -1.00 -2.97 -0.65; H -2.06 1.55 -1.94; C -2.96 -1.56 0.31; H 1.55 3.04 0.34; C -3.46 -0.13 0.44; C -2.49 -1.98 1.56; C 0.91 -1.61 3.07; C 0.20 -3.46 1.04; H 1.61 0.82 -3.14; C 2.09 -1.96 2.25; C 2.26 -0.02 -2.90; C 0.15 3.19 -1.90; H 1.20 -2.45 -2.57; C 3.55 0.95 -0.88; H 2.90 -2.33 -0.78; C -3.27 0.16 1.94; C -2.70 -1.04 2.51; C -0.26 -2.25 3.20; C -0.78 -3.89 -0.10; C -1.21 3.79 0.12"}}, "cell 3": {"energy_above_the_free_gas_eV": {"r²SCAN+rVV10": -0.48, "rev-vdW-DF2": -0.44, "PBE0-D3(BJ)": -0.41, "r²SCAN": -0.22}, "r²SCAN+rVV10": {"zero-point_energy_above_the_free_gas's_eV": 0.04, "gas's_wavenumbers_per_cm": [60, 80, 110, 170, 220, 240, 1020, 1630, 1630, 3410, 3540, 3540], "gas's_bonds_Å": [1.021, 1.021, 1.021], "nearest_contacts_Å": "H···H 2.36, H···H 2.41, H···H 2.47, H···H 2.55, H···H 2.55, H···H 2.61", "gas's_Bader_charge": 0.01, "from_its_centre_to_the_untouched_film's_nearest_atom_Å": 2.67, "film's_largest_move_Å": "H 0.03", "film's_strain_energy_eV": 0.0, "film's_bonds_changed": "none", "gas's_atoms_from_its_centre_Å": "N -0.03 0.04 0.04; H -0.69 -0.54 -0.48; H 0.50 0.58 -0.64; H 0.62 -0.60 0.50", "film's_atoms_within_4_Å_of_that_centre": "H -1.22 -1.44 1.90; H 1.35 2.21 0.83; H -1.58 2.20 -0.31; H -1.28 1.24 -2.12; H -0.73 -2.73 0.85; H -0.28 -0.53 3.01; H -2.03 0.54 2.37; H 0.31 0.26 -3.17; H 1.76 -2.65 -0.68; H -2.48 1.80 1.16; C -1.29 -2.51 1.76; H 3.15 -1.10 0.89; H -2.43 -2.30 -1.46; H -0.27 1.82 3.19; C -2.21 1.50 -2.64; C 2.08 2.89 1.27; C -1.99 3.14 -0.70; H -3.94 -0.22 0.38; C 0.53 1.14 -3.77"}}, "cell 4": {"energy_above_the_free_gas_eV": {"r²SCAN+rVV10": -0.11, "rev-vdW-DF2": -0.02, "PBE0-D3(BJ)": -0.08, "r²SCAN": 0.21}, "r²SCAN+rVV10": {"zero-point_energy_above_the_free_gas's_eV": 0.08, "gas's_wavenumbers_per_cm": [110, 170, 250, 260, 320, 350, 1180, 1640, 1640, 3400, 3480, 3500], "gas's_bonds_Å": [1.019, 1.021, 1.023], "nearest_contacts_Å": "H···C 2.11, H···H 2.11, H···C 2.13, N···H 2.17, N···H 2.19, H···C 2.20", "gas's_Bader_charge": -0.02, "from_its_centre_to_the_untouched_film's_nearest_atom_Å": 2.12, "film's_largest_move_Å": "H 0.22", "film's_strain_energy_eV": 0.08, "film's_bonds_changed": "none", "gas's_atoms_from_its_centre_Å": "N -0.01 0.04 0.06; H 0.17 -0.95 0.21; H -0.82 0.06 -0.55; H 0.77 0.34 -0.53", "film's_atoms_within_4_Å_of_that_centre": "H -0.02 2.20 0.10; H 1.23 0.42 1.80; H -1.58 0.51 1.51; H 0.36 1.93 2.12; H 0.21 -0.86 2.76; C -2.71 -0.89 -0.81; C 2.47 1.58 -0.48; C 0.07 -2.93 -0.75; C 2.29 0.30 1.96; C 2.95 0.52 0.55; C 1.15 -2.53 -1.45; C -2.25 -0.72 -2.07; C 0.57 3.12 0.16; C 3.11 -0.65 -0.42; C -1.31 -2.73 -1.20; C -2.54 0.90 1.85; H -2.28 -2.29 0.78; C -2.49 -2.27 -0.29; C 2.79 1.19 -1.75; C 0.98 -1.93 -2.81; C 3.14 -0.23 -1.71; C 0.97 -1.59 3.07; C 2.09 2.93 -0.09; C -1.58 -2.01 -2.55; C -3.70 0.17 -0.45; H 0.43 3.52 1.16; C 0.93 -2.88 2.28; C 2.43 -1.04 2.81; C -2.80 0.53 -2.60; C -0.29 -1.90 -3.37; H -1.13 -3.31 1.73; C 0.54 2.36 3.10; C -3.70 0.99 0.91"}}, "cell 5": {"energy_above_the_free_gas_eV": {"r²SCAN+rVV10": -0.58, "rev-vdW-DF2": -0.54, "PBE0-D3(BJ)": -0.51, "r²SCAN": -0.31}, "r²SCAN+rVV10": {"zero-point_energy_above_the_free_gas's_eV": 0.04, "gas's_wavenumbers_per_cm": ["soft", 70, 90, 190, 220, 270, 1050, 1630, 1640, 3390, 3510, 3530], "gas's_bonds_Å": [1.021, 1.023, 1.023], "nearest_contacts_Å": "H···H 2.43, N···H 2.57, H···H 2.58, H···H 2.62, H···H 2.65, H···H 2.66", "gas's_Bader_charge": 0.0, "from_its_centre_to_the_untouched_film's_nearest_atom_Å": 2.6, "film's_largest_move_Å": "H 0.02", "film's_strain_energy_eV": 0.0, "film's_bonds_changed": "none", "gas's_atoms_from_its_centre_Å": "N -0.01 0.03 0.06; H -0.82 -0.53 -0.21; H 0.18 0.65 -0.73; H 0.78 -0.61 0.13", "film's_atoms_within_4_Å_of_that_centre": "H -0.41 -0.90 2.42; H 2.07 1.77 0.62; H -2.50 1.48 -0.20; H -1.47 1.65 1.94; H 1.31 0.28 2.65; H -0.30 -2.89 0.95; H -1.60 1.36 -2.23; H -0.28 0.86 3.07; H 1.12 0.46 -3.21; H -0.41 -0.79 -3.33; H 2.87 -0.09 -1.91; H 0.73 2.44 2.48; C -2.60 2.41 -0.77; C -0.43 -1.56 3.28; C 2.35 0.09 2.89; C 2.71 -1.27 2.28; C 3.08 1.94 1.04; C -2.22 2.26 -2.23; H -3.80 -0.93 -0.46; H 1.46 2.91 -2.25; H 0.65 -3.82 -0.86; C 0.06 -3.58 1.73; C -2.06 2.46 2.36"}}}, "notes_on_the_results": {"doubts": ["The gas broke up or bonded to the film in 48 of the learned potential's 930 relaxations to a site. Those runs are left out. Many starts force it into tight places, so that share isn't a likelihood. Such a reaction could hold it more tightly, or carry it through in another form."]}, "run_times": ["r²SCAN+rVV10 relaxation and vibrations of the free gas, in VASP (4 atoms): 650 s on 16 vCPUs (Intel Xeon).", "single points in r²SCAN+rVV10, then rev-vdW-DF2, then r²SCAN, then PBE0-D3(BJ), in VASP, 16 runs (4 to 154 atoms): 165 to 1,266 s each on 16 vCPUs (AMD EPYC, Intel Xeon).", "r²SCAN+rVV10 relaxation of the film alone, in VASP, 9 runs (150 atoms): 154 to 401 s each on 16 vCPUs (AMD EPYC, Intel Xeon).", "the search for sites and paths with the learned potential PET-MAD-S 1.6, 5 runs (154 atoms): 4,443 to 10,320 s each on 16 vCPUs (AMD EPYC).", "r²SCAN+rVV10 relaxation of the gas at a site, in VASP, 11 runs (154 atoms): 115 to 229 s each on 16 vCPUs (AMD EPYC, Intel Xeon).", "r²SCAN+rVV10 search for the saddle at a top, in VASP, 15 runs (154 atoms): 291 to 543 s each on 16 vCPUs (AMD EPYC, Intel Xeon).", "r²SCAN+rVV10 relaxations from both sides of the highest top, in VASP, 5 runs (154 atoms): 1,248 to 1,990 s each on 16 vCPUs (AMD EPYC, Intel Xeon).", "single points in r²SCAN+rVV10, in VASP, 10 runs (150 atoms): 175 to 355 s each on 16 vCPUs (AMD EPYC, Intel Xeon).", "r²SCAN+rVV10 vibrations of the gas in the held film, in VASP, 10 runs (154 atoms): 762 to 1,151 s each on 16 vCPUs (AMD EPYC, Intel Xeon)."]}